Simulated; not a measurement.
{"formula": "HgZnSe2", "space_group": "R3m", "property": "electric field gradients and quadrupole couplings", "method": {"name": "r²SCAN+rVV10", "program": "dft", "known_error": "These runs use's own PAW data, which differ from the ground state's."}, "notes": ["The gradients are for atoms at rest. Vzz is the tensor's principal value of largest size. A coupling is the size of eQVzz/h, for the isotope's tabulated quadrupole moment Q (Stone, IAEA, INDC(NDS)-0833, 2021). A site's number counts its element's sites in the structure's order.", "Spin–orbit coupling is left out, which can move the gradients at and beside Hg. In our tests it moved some heavy elements' by next to nothing, and Bi's in Bi₂Se₃ by over half.", "We haven't compared a gradient at Hg with measurement, so the known error doesn't cover it.", "The remaining notes are on the crystal's structure and ground state.", "The ground state's two gaps alone don't show whether spin–orbit coupling has inverted the bands.", "With spin–orbit coupling a gap in r²SCAN+rVV10 is usually too narrow, unless the bands are inverted, so it needn't be nearer the real one than the gap without."], "caution": "The crystal's structure or ground state is in some doubt; see the notes after the results.", "values": {"sites": {"Hg": {"Vzz_1e21_V_per_m2": -4.41, "asymmetry": 0.0, "Vzz_axis": "along c (towards a neighbouring Se)", "isotope": "201Hg", "quadrupole_coupling_size_MHz": 41.3, "highest_NQR_line_MHz": 20.7}, "Zn": {"Vzz_1e21_V_per_m2": -0.57, "asymmetry": 0.0, "isotope": "67Zn", "quadrupole_coupling_size_MHz": 1.67, "highest_NQR_line_MHz": 0.502}, "Se1": {"Vzz_1e21_V_per_m2": 4.29, "asymmetry": 0.0}, "Se2": {"Vzz_1e21_V_per_m2": 2.02, "asymmetry": 0.0}}}, "structure": {"cell": {"a": 4.145, "c": 20.594}, "sites": [["Hg", "3a", 0, 0, 0], ["Zn", "3a", 0, 0, 0.4956], ["Se", "3a", 0, 0, 0.1275], ["Se", "3a", 0, 0, 0.6136]], "relaxed_in": "r²SCAN+rVV10", "starting_structure": "a calculated one from the Materials Project"}, "ground_state": {"method": "r²SCAN+rVV10", "program": "dft", "energy_above_hull_meV_per_atom": 43, "magnetic_order": "none"}, "notes_on_the_results": {"notes": ["The remaining notes are on the crystal's structure and ground state.", "Another structure of this formula, one from Alexandria in space group I-42d, lies 26 meV per atom below the crystal.", "In r²SCAN+rVV10, a gap as narrow as this crystal's is often half the real one, or less."]}, "run_times": {"this_property": ["r²SCAN+rVV10 single point with electric field gradients (4 atoms, 392 k-points): 13 s on 4 vCPUs (Intel Xeon)."]}}